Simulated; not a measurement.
{"compound": "Sr(C11H14F6NO3)2", "formula": "C22H28F12N2O6Sr", "g_per_mol": 732.1, "ligands_with_charges_guessed_from_their_bond_lengths": {"C11H14F6NO3": "CCOCCOCCN=C(C=C([O-])C(F)(F)F)C(F)(F)F, bound by 1 N and 3 O in the start"}, "crystal": "This packing is hypothetical. The start is the measured structure of Ba(C11H14F6NO3)2 (at 203 K, Deborah A. Neumayer et al., 1998, doi:10.1021/ic980208+; COD 4327690), with its Ba replaced by Sr. A real crystal of the compound, if there is one, may pack or join in another way, which would probably make it less volatile. As it's used here, it's in P2_1 and is made of molecules, with 4 C22H28F12N2O6Sr in a primitive cell.", "method": "Plane-wave PAW DFT in VASP 6.6.1, at 520 eV, without spin–orbit coupling. rev-vdW-DF2 relaxed the crystal, with its cell and in its starting symmetry unless a mode at Γ proved clearly unstable, and the free molecule. r²SCAN-D4, r²SCAN+rVV10 and, in all but the dearest crystals, PBE0-D4 are single points on those structures. The compound is taken to stay this crystal and to evaporate whole: melting, other crystal forms, the loss of a ligand and decomposition weren't calculated, so a value doesn't show that it can be sublimed. Each molecule is in a cube that keeps it over 9 Å from its images, with a dipole correction. The crystal's k-mesh is 2×1×1 for its energies, in a primitive cell of 11.7×14.3×16.8 Å, and repeats over at least 10.5 Å for its relaxation. PBE0's exact exchange is cut off at 7 Å in both phases. No larger or smaller molecule was tried in the vapour. Its vibrations weren't calculated, so it has no vapour pressure, and the crystal's stability is untested.", "known_errors": ["In a check against measurements, rev-vdW-DF2 met our marks for enthalpies and temperatures, but missed our mark for changes between like compounds. They're mostly halides, carbonyls, cyclopentadienyls and β-diketonates, with no amide or alkoxide. Some vibrations, single points and gases' shapes were redone after its first scores.", "On 69 measured crystals the enthalpy's mean error was 13% in rev-vdW-DF2, 13% in r²SCAN-D4, 19% in r²SCAN+rVV10 and 11% in PBE0-D4, with biases of +8%, +3%, +17% and +3%. Part of that is the measurements', as two of one compound differ by 13% on average, in the 39 that have several. In rev-vdW-DF2 the change between 92 like pairs was off by 14 kJ/mol (81% of its mean size), with the right sign in 40 of the 53 changes of 10 kJ/mol or more.", "On 29, the kelvins at which a measured pressure is reached were off by 8%, 12%, 8% and 12%, in that order of methods, and the pressures by a mean 1.0, 1.6, 1.0 and 1.7 powers of ten. For the 16 metal-organics, hypothetical packings included, log10 of the calculated pressure over the measured one averaged +1.2, +1.9, +0.1 and +2.4, and 9 M(acac)3's entropies of sublimation were 12 to 20% too high, which r²SCAN+rVV10's high enthalpies offset.", "Hypothetical packings were off by 24% in 25 enthalpies and 15% in 6 temperatures, in rev-vdW-DF2. The worst temperature, ZrBr4's, was off by -44%.", "A second DFT program, our DFT code, repeated 44 early crystals' static energies on the same structures. It differed by a mean 1.5% in r²SCAN+rVV10, but was always lower in rev-vdW-DF2: by 4 to 7% for compounds with carbon, and by up to 18% for halides.", "In small crystals, 680 eV (six tested) or finer grids (five) moved the static energies by 0.6% at most. Another 3 Å on the least vacuum and the mesh's least repeat (eleven) moved them by up to 0.3%, or 2% in SbI3. A larger cell for the vibrations moved six crystals' entropies by up to 1.6%, and their lowest optical modes by up to 7%, but in 39 whose first cell had forces of over 0.04 eV/Å it moved the entropy by up to 6%, and in 17 of those a low mode by 10 to 58%. ", "For a random 30 early molecules of over 35 atoms, a longer search of the gas's shapes, from another seed, gained at most 0.6 kJ/mol (0.3% of the static energy). "], "spin": {"net_unpaired_electrons": "0", "about": "No other spin of the crystal's own molecule was calculated."}, "sublimation": [{"change": "Sr(C11H14F6NO3)2, crystal → Sr(C11H14F6NO3)2, gas", "static_energy_kJ_per_mol": {"rev-vdW-DF2": 166.1, "r²SCAN-D4": 153.9, "r²SCAN+rVV10": 189.8, "PBE0-D4": 134.3, "range": "55.5 kJ/mol, 34% of their mean size"}, "enthalpy_at_298_K_kJ_per_mol_guessed_as_2RT_less": {"rev-vdW-DF2": 161.1, "r²SCAN-D4": 148.9, "r²SCAN+rVV10": 184.8, "PBE0-D4": 129.3, "range": "55.5 kJ/mol, 36% of their mean size"}}], "parts_of_the_first_static_energy_kJ_per_mol": {"parting_the_rigid_molecules_in_rev-vdW-DF2": 198.1, "their_relaxing_in_the_gas_in_rev-vdW-DF2": -32.0, "the_D4_term_of_r²SCAN-D4": 96.9, "the_D4_term_of_PBE0-D4": 154.1}, "in_rev-vdW-DF2": {"mean_bonds_Å": {"relaxed_crystal": {"Sr–O": 2.628, "Sr–N": 2.849}, "gas": {"Sr–O": 2.573, "Sr–N": 2.762}}, "crystal": {"density_g_per_cm3": 1.725, "short_contacts_between_molecules_Å": {"F···H": 2.24, "C···H": 2.55, "H···H": 2.12, "Sr···C": 4.01}, "space_group": "P2_1", "hall_symbol": "P 2yb", "cell_Å_and_degrees": [11.738, 14.305, 16.79, 90.0, 90.828, 90.0], "fractional_sites": "Sr 0.9111 0.5619 0.5765; Sr 0.4039 0.5255 0.9353; F 0.3775 0.4860 0.4628; F 0.3052 0.3978 0.5565; F 0.3403 0.5462 0.5798; F 0.6951 0.2735 0.4943; F 0.6390 0.2104 0.6061; F 0.5628 0.3422 0.5647; F 0.1628 0.5462 0.2587; F 0.9984 0.6168 0.2581; F 0.0075 0.4629 0.2498; F 0.8370 0.2417 0.8289; F 0.0115 0.2934 0.8262; F 0.8767 0.3788 0.8795; F 0.3596 0.8822 0.7518; F 0.5210 0.8194 0.7929; F 0.4216 0.7531 0.6965; F 0.3928 0.5135 0.2411; F 0.3783 0.6640 0.2161; F 0.5348 0.6077 0.2708; F 0.0387 0.8377 0.8703; F 0.9696 0.6978 0.8880; F 0.0294 0.7814 0.9907; F 0.8597 0.4941 0.0212; F 0.8508 0.6462 0.0431; F 0.8365 0.5465 0.1413; O 0.1063 0.5053 0.5538; O 0.7800 0.4279 0.5774; O 0.7288 0.6817 0.6228; O 0.0158 0.7300 0.5548; O 0.7388 0.5920 0.4751; O 0.0484 0.6228 0.6931; O 0.4032 0.6601 0.8430; O 0.4182 0.5725 0.0761; O 0.4397 0.3538 0.0007; O 0.3520 0.4129 0.8072; O 0.2311 0.4513 0.0127; O 0.5603 0.4997 0.8249; N 0.9486 0.5315 0.4130; N 0.9269 0.4480 0.7194; N 0.1972 0.6332 0.9383; N 0.6312 0.5621 0.9771; C 0.1568 0.5230 0.4162; C 0.7968 0.3201 0.6865; C 0.1766 0.5078 0.4969; C 0.7551 0.3528 0.6141; C 0.0477 0.5321 0.3783; C 0.8767 0.3690 0.7363; C 0.3003 0.4853 0.5226; C 0.6636 0.2935 0.5708; C 0.0549 0.5399 0.2866; C 0.8999 0.3201 0.8172; C 0.8116 0.7605 0.7380; C 0.9317 0.7710 0.4263; C 0.8435 0.5367 0.3645; C 0.0022 0.4933 0.7779; C 0.7471 0.7721 0.6601; C 0.9835 0.8068 0.5029; C 0.7389 0.5211 0.4142; C 0.0972 0.5468 0.7385; C 0.6379 0.6885 0.5641; C 0.0798 0.7651 0.6220; C 0.6323 0.6002 0.5157; C 0.1355 0.6849 0.6649; C 0.2477 0.7678 0.8570; C 0.6131 0.5672 0.1220; C 0.3512 0.7365 0.8286; C 0.4960 0.5747 0.1296; C 0.1732 0.7138 0.9055; C 0.6743 0.5617 0.0495; C 0.4122 0.7990 0.7679; C 0.4515 0.5898 0.2147; C 0.0537 0.7581 0.9139; C 0.8046 0.5612 0.0640; C 0.6290 0.3208 0.9490; C 0.2409 0.2797 0.7512; C 0.1094 0.5823 0.9818; C 0.7078 0.5607 0.9086; C 0.5196 0.2806 0.9799; C 0.2944 0.3256 0.8241; C 0.1598 0.5224 0.0474; C 0.6438 0.5729 0.8303; C 0.3406 0.3121 0.0356; C 0.4393 0.4019 0.7482; C 0.2683 0.3862 0.0730; C 0.5102 0.4894 0.7468; H 0.2309 0.5245 0.3782; H 0.7641 0.2538 0.7079; H 0.8375 0.8297 0.7606; H 0.8892 0.7182 0.7312; H 0.7579 0.7272 0.7831; H 0.9116 0.8318 0.3885; H 0.8522 0.7320 0.4362; H 0.9922 0.7261 0.3947; H 0.8361 0.6064 0.3365; H 0.8419 0.4848 0.3157; H 0.0432 0.4451 0.8208; H 0.9514 0.5435 0.8130; H 0.6635 0.8052 0.6701; H 0.7941 0.8172 0.6182; H 0.0610 0.8481 0.4912; H 0.9239 0.8525 0.5352; H 0.6617 0.5285 0.3762; H 0.7383 0.4514 0.4425; H 0.1555 0.5754 0.7847; H 0.1466 0.5015 0.6983; H 0.6540 0.7488 0.5245; H 0.5560 0.7000 0.5943; H 0.0231 0.8050 0.6618; H 0.1472 0.8129 0.6011; H 0.6184 0.5377 0.5531; H 0.5614 0.6057 0.4718; H 0.1930 0.6466 0.6251; H 0.1852 0.7118 0.7164; H 0.2181 0.8359 0.8369; H 0.6631 0.5682 0.1769; H 0.6873 0.2627 0.9363; H 0.6698 0.3664 0.9940; H 0.6154 0.3608 0.8938; H 0.1902 0.2193 0.7704; H 0.3052 0.2543 0.7093; H 0.1835 0.3285 0.7198; H 0.0624 0.5363 0.9398; H 0.0462 0.6279 0.0100; H 0.7527 0.4933 0.9061; H 0.7737 0.6159 0.9126; H 0.4782 0.2345 0.9353; H 0.5356 0.2384 0.0339; H 0.3564 0.2774 0.8527; H 0.2291 0.3439 0.8679; H 0.0899 0.4880 0.0797; H 0.2114 0.5644 0.0897; H 0.6003 0.6412 0.8254; H 0.7042 0.5659 0.7806; H 0.3680 0.2622 0.0824; H 0.2918 0.2730 0.9897; H 0.4010 0.3901 0.6888; H 0.4934 0.3409 0.7641; H 0.1929 0.3527 0.0997; H 0.3162 0.4239 0.1201; H 0.5781 0.4817 0.7022; H 0.4582 0.5517 0.7319"}, "gas": {"Sr(C11H14F6NO3)2": {"search": "The learned potential OrbMol-v2 relaxed 32 shaken starts, with any groups turned, and no other isomer tried. DFT relaxed the shape that it has in the crystal's start, and the potential's lowest. The second ended lower, by 12.9 kJ/mol.", "ligand_atoms_at_bonding_distance": "Sr has 2 N and 6 O", "dipole_D": 11.72, "structure_Å": "Sr 0.087 -0.270 0.530; F -4.501 1.774 0.528; F -5.271 1.191 -1.445; F -3.646 2.657 -1.291; F 4.219 -0.892 -2.258; F 2.822 -0.085 -3.748; F 4.531 1.121 -3.084; F -2.555 -3.379 -3.433; F -4.502 -2.945 -2.544; F -3.140 -4.302 -1.516; F 4.051 4.354 -0.217; F 2.015 5.065 0.130; F 3.182 4.170 1.774; O -1.983 0.741 -0.187; O 1.757 -0.036 -1.195; O 2.089 -0.861 2.164; O -1.341 -1.474 2.411; O 1.182 -2.682 0.320; O -0.704 1.190 2.604; N -1.315 -2.083 -1.012; N 1.273 2.213 0.757; C -3.374 -0.816 -1.382; C 2.989 2.019 -0.975; C -3.053 0.393 -0.778; C 2.678 0.779 -1.517; C -2.532 -1.962 -1.482; C 2.305 2.671 0.093; C -4.129 1.495 -0.767; C 3.569 0.254 -2.659; C -3.191 -3.138 -2.242; C 2.896 4.060 0.436; C 3.718 0.618 3.257; C -2.817 -3.433 2.257; C -0.572 -3.334 -1.186; C 0.679 2.999 1.842; C 2.413 -0.150 3.380; C -1.435 -2.904 2.603; C 0.920 -3.124 -1.031; C -0.738 2.558 2.141; C 2.739 -2.131 2.037; C -1.832 -0.703 3.514; C 2.585 -2.604 0.613; C -1.985 0.729 3.061; H -4.359 -0.887 -1.831; H 3.828 2.545 -1.418; H 3.904 1.191 4.179; H 3.667 1.323 2.414; H 4.578 -0.050 3.101; H -2.835 -4.529 2.361; H -3.073 -3.177 1.219; H -3.594 -3.023 2.919; H -0.899 -4.073 -0.430; H -0.725 -3.801 -2.174; H 0.636 4.080 1.627; H 1.280 2.881 2.764; H 2.441 -0.871 4.219; H 1.567 0.532 3.547; H -1.155 -3.144 3.646; H -0.670 -3.333 1.939; H 1.444 -4.083 -1.203; H 1.303 -2.368 -1.740; H -1.160 3.197 2.939; H -1.383 2.620 1.246; H 2.281 -2.850 2.746; H 3.817 -2.047 2.268; H -1.120 -0.777 4.360; H -2.817 -1.075 3.849; H 3.073 -1.904 -0.088; H 3.048 -3.604 0.503; H -2.721 0.805 2.241; H -2.327 1.351 3.911"}}}, "run_times": ["r²SCAN single point on a molecule, to choose its spin, in VASP (71 atoms): 87 s on 32 vCPUs (AMD EPYC).", "rev-vdW-DF2 relaxation of a crystal and its cell in VASP (284 atoms): 3,901 s on 32 vCPUs (Intel Xeon).", "single points on a crystal, up to r²SCAN+rVV10, in VASP (284 atoms): 1,141 s on 32 vCPUs (AMD EPYC).", "single points on a crystal, up to PBE0, in VASP (284 atoms): 9,436 s on 32 vCPUs (AMD EPYC).", "rev-vdW-DF2 single point on a molecule in its crystal's shape, in VASP, 2 runs (71 atoms): 190 to 212 s each on 32 vCPUs (AMD EPYC).", "a search of a molecule's shapes, with the learned potential OrbMol-v2 (71 atoms): 207 s on 8 vCPUs (Intel Xeon).", "rev-vdW-DF2 relaxation of a molecule in VASP, 2 runs (71 atoms): 1,519 to 2,902 s each on 32 vCPUs (AMD EPYC).", "single points on a molecule, up to r²SCAN+rVV10, in VASP (71 atoms): 814 s on 32 vCPUs (AMD EPYC).", "single points on a molecule, up to PBE0, in VASP (71 atoms): 2,451 s on 32 vCPUs (AMD EPYC)."]}